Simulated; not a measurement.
{"formula": "LaCu3Si", "space_group": "I4mm", "property": "Bader charges", "method": {"name": "r²SCAN, with Bader's analysis of the density", "program": "our DFT code", "known_error": "In our tests on over 100 crystals, our DFT code's and VASP's mean charges of an element differed by 0.01 e in the median, and by about 0.3 e at most, in perchlorates, where our DFT code's match a calculation with all the electrons."}, "notes": ["Sites are numbered by element in the order of the structure's list, and are given only where an element's atoms differ by 0.05 e or more.", "A Bader charge is not an oxidation state: in a salt it's usually smaller, and in an alloy it also counts how the atoms share the space.", "Our own script averages the atoms' charges, and gives any maximum of the density on a bond between two like atoms of a non-metal or metalloid to those atoms.", "Electrons between the atoms, as in an electride, count as an atom's unless the density has a maximum there."], "structure": {"cell": {"a": 4.246, "c": 9.482}, "sites": [["La", "2a", 0, 0, 0], ["Cu", "2a", 0, 0, 0.382], ["Cu", "4b", 0, 0.5, 0.2435], ["Si", "2a", 0, 0, 0.6308]], "relaxed_in": "r²SCAN", "starting_structure": "a calculated one from the Alexandria database"}, "values": {"mean_charges_e": {"La": 1.55, "Cu": -0.38, "Si": -0.43}, "charges_of_unlike_sites_e": {"Cu1": -0.44, "Cu2": -0.34}, "mean_basin_volumes_Å3": {"La": 21.0, "Cu": 15.5, "Si": 17.9}}, "ground_state": {"method": "r²SCAN", "program": "our DFT code", "energy_above_hull_meV_per_atom": 55, "magnetic_order": "none"}, "notes_on_the_results": {"notes": ["The remaining notes are on the crystal's structure and ground state.", "The crystal's relaxation began in space group Fmm2 with 5 atoms in the primitive cell, and ended within 0.03 Å of the higher symmetry of space group I4mm."]}, "run_times": {"this_property": ["Our DFT code, r²SCAN single point with Bader charges (5 atoms, 1,152 k-points): 35 s on 4 vCPUs (AMD EPYC)."]}}